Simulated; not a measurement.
{"formula": "Cu2ZnGeSe4", "space_group": "I-42m", "property": "an insulator's onset of absorption, refractive index and limiting solar efficiency", "method": {"name": "an absorption spectrum, starting from the crystal as relaxed in r²SCAN", "program": "dft", "settings": {"gap": "HSE06", "wavelength": 589, "thickness": 500}, "run_in": "r²SCAN", "in_general": "Direct transitions are summed as independent particles, usually on r²SCAN's bands, and all are moved by one shift, to the chosen method's least direct gap. Excitons, local fields, phonons and spin–orbit coupling are left out. Abbe numbers are typically a quarter too high, and absorption near the edge is often only half the measured. The DFT code gives the shifted dielectric function and the gap's transitions, from few k-points, since it interpolates by k·p theory. Our own scripts work out the absorption, indices, Kane energy and a film's limiting efficiency under NREL's ASTM G173 spectrum."}, "caution": "Some of these results are doubtful; see the notes after them.", "values": {"photon_energy_at_which_absorption_reaches_1_per_μm_in_eV": null, "height_of_the_onset_of_absorption_above_the_band_gap_in_eV": null, "Kane_energy_of_the_transition_across_the_least_direct_gap_in_eV": null, "spread_of_the_onset_of_absorption_between_polarisations_in_eV": null, "absorption_coefficient_at_589_nm_in_per_μm": null, "limiting_solar_efficiency_of_a_film_500_nm_thick_in_%": null, "refractive_index_at_589_nm": null, "refractive_index_at_589_nm_if_that_lies_below_the_direct_gap": null, "long-wave_refractive_index_by_independent_particles": null, "electronic_permittivity_by_independent_particles": null, "birefringence_at_589_nm": null, "birefringence_at_589_nm_if_that_lies_below_the_direct_gap": null, "long-wave_birefringence_by_independent_particles": null, "Abbe_number": null}, "structure": {"cell": {"a": 5.58, "c": 11.187}, "sites": [["Cu", "4d", 0, 0.5, 0.25], ["Zn", "2a", 0, 0, 0], ["Ge", "2b", 0, 0, 0.5], ["Se", "8i", 0.2451, 0.2451, 0.3709]], "relaxed_in": "r²SCAN", "starting_structure": "a calculated one from the Materials Project"}, "notes_on_the_results": {"notes": ["Optical spectrum by independent particles, in the DFT code with r²SCAN, without excitons, local fields, phonons or spin–orbit coupling. Every transition is moved up by 0.72 eV, which makes the least direct gap the same as in HSE06, 0.81 eV. That is also its band gap.", "The transition across r²SCAN's least direct gap, at Γ, is allowed: its Kane energy 2|p|²/m is 2.77 eV, as a mean over polarisations (4.2 across c and 0.00 along c). That is summed over the 2 transitions within about 0.03 eV of the lowest.", "Averaged over polarisations, absorption reaches 1 per μm (10⁴ cm⁻¹) at 0.81 eV, which is at the band gap of 0.81 eV, and 10 per μm at 1.72 eV. At 589 nm (2.10 eV) it is 21 per μm.", "Some polarisation reaches 1 per μm at 0.81 eV, and at 0.97 eV all of them do, a spread of 0.17 eV. By axis, it is first reached at 0.81 eV across c and 0.97 eV along c.", "Up to 8 eV, the mean ε₂ has 5 peaks, of which the lowest in energy and the most prominent are 6.5 at 2.0 eV, 5.3 at 3.4 eV, 10 at 4.8 eV and 8.8 at 7.3 eV.", "With the ions held, the mean permittivity is 9.96 in the static limit, for a long-wave index of 3.16 and a birefringence of 0.139. At 589 nm the mean refractive index is 3.12 (2.77 across c and 3.73 along c), with a birefringence of 0.961. That photon's energy lies above the direct gap, so the index there is the real part of a complex one, and can change fast with the wavelength. The mean index doesn't rise from 656 nm to 486, where it is 3.54 and 2.74, so it has no Abbe number.", "Sunlight (AM1.5G) offers 54.1 mA/cm² above the band gap of 0.81 eV, of which a film 500 nm thick on a mirror, with no reflection at its front, absorbs 53.3. With only the radiative loss of a perfect absorber with that gap, the film's efficiency would be 25.6%.", "The shift exceeds the gap that it corrects, so the strength of the absorption near the edge is uncertain.", "The unshifted direct gap is under 0.15 eV. The dipoles grow as one over that gap, and a shift doesn't shrink them, so the absorption near the edge can be far too high. These values therefore don't count as results."]}, "run_times": {"this_calculation": ["HSE06 single point with band energies, 2 runs (8 atoms, 5×5×5 k-mesh): 36 s (bands at 2 k-points) and 44 s (bands at 3 k-points) on 16 vCPUs (AMD EPYC).", "HSE06 single point (8 atoms, 5×5×5 k-mesh): 42 s on 16 vCPUs (AMD EPYC).", "r²SCAN single point with independent-particle optics, 2 runs (8 atoms, 392 k-points): 31 s (1 k-point for the optics, 11 empty bands) and 5.3 min (34 empty bands) on 4 vCPUs (AMD EPYC).", "Together these used 56 vCPU-minutes."]}}